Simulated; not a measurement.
{"formula": "Ti4NiInN2", "space_group": "P-6m2", "property": "magnetic ground state among collinear orders", "method": {"name": "r²SCAN", "program": "dft", "known_error": "On metals of V to Ni other than oxides and halides in our tests, it told rightly whether a magnet has a net moment or is an antiferromagnet in 82 of 96, made strong magnets' net moments 14% too large on average, and gave moments to 13 of 22 that have no magnetic order. Its competing phases and elements may have used any of our builds. Put on one zero, their energies agreed within 0.13 meV per atom in nine of ten, but about one magnetic run in fifty ended in another state."}, "notes": ["The moments are spins alone, and a site's is that within a sphere whose radius is about 0.4 of its atom's shortest bond.", "The polarisation is averaged over about 0.1 eV.", "Moments that are too large can reverse the polarisation's sign, as they do in iron.", "In our tests r²SCAN made most magnetic metals' net moments too large, a few by over half. A weak moment can be several times too large, and even a large one may not be real."], "caution": "Some of these results are doubtful; see the notes after them.", "structure": {"cell": {"a": 3.007, "c": 13.317}, "sites": [["Ti", "2g", 0, 0, 0.3192], ["Ti", "2h", "1/3", "2/3", 0.1452], ["Ni", "1a", 0, 0, 0], ["In", "1d", "1/3", "2/3", 0.5], ["N", "2i", "2/3", "1/3", 0.2339]], "relaxed_in": "r²SCAN", "starting_structure": "a calculated one from the Open Quantum Materials Database"}, "values": {"magnetic_order": "ferromagnetic", "kind_of_order_is_decided_in_this_method": false, "net_moment_μB_per_formula_unit": 0.06, "magnetisation_T": 0.007, "site_moments_μB": {"Ni": 0.14}, "spin_polarisation_at_fermi_level_percent": 0, "list_of_orders": [{"order": "spins opposed in all of the Ni–Ni pairs at 13.32 Å", "energy_meV_per_magnetic_atom": -0.2}, {"order": "parallel spins", "energy_meV_per_magnetic_atom": 0}, {"order": "no moments", "energy_meV_per_magnetic_atom": 4.1}]}, "ground_state": {"method": "r²SCAN", "program": "dft", "energy_above_hull_meV_per_atom": 98}, "notes_on_the_results": {"notes": ["By their coarse meshes of k-points, the list's energies can be several meV off.", "The magnetic order is undecided, since the lowest states are too close to rank with confidence. The values are for one of them. DFT often gives a metal weak moments that the real one lacks, so this one's may not be real.", "No state is clearly lower than this one, of those found from six collinear starts. The list's distances and energies, per Ni, are from rougher runs with fewer k-points, on the structure relaxed from parallel spins. With the two compared states relaxed and with the full k-points, the lowest of them lies 0.2 meV per Ni below this state, which is too little to count."]}}